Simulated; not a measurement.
{"formula": "InGaTe2", "space_group": "I4/mcm", "property": "Raman spectrum", "method": {"name": "harmonic modes at Γ, from force constants by displacements in r²SCAN+rVV10", "program": "The DFT code, with our own scripts for the modes and their symmetries", "known_error": "In our tests on 8 metals, half of 23 measured Raman lines were met within 2.1%, but three were 13 to 15% off; none of those crystals had an imaginary mode at Γ."}, "notes": ["Only a few kinds of bond are examined in naming a mode's motion, so it may also stretch others.", "The lines' areas aren't calculated.", "The k-points can move a metal's low modes far: in our tests a denser mesh raised one by half in one metal, and made a large imaginary one real in another.", "The values leave out spin–orbit coupling."], "caution": "Some of these results are doubtful; see the notes after them.", "values": {"lines_allowed_by_symmetry": 7, "strongest_line_cm-1": null, "strongest_line_percent_of_area": null, "strongest_line_efficiency_1e-9_per_cm_per_sr": null, "total_efficiency_1e-9_per_cm_per_sr": null, "lines": [{"frequency_cm-1": 8, "symmetry": "Eg", "kinetic_energy_and_motion": "In 99%"}, {"frequency_cm-1": 67, "symmetry": "Eg", "kinetic_energy_and_motion": "Te 67%, Ga 32%"}, {"frequency_cm-1": 82, "symmetry": "B1g", "kinetic_energy_and_motion": "Te 100%"}, {"frequency_cm-1": 106, "symmetry": "B2g", "kinetic_energy_and_motion": "Te 76%, Ga 24%"}, {"frequency_cm-1": 136, "symmetry": "A1g", "kinetic_energy_and_motion": "Te 100%"}, {"frequency_cm-1": 168, "symmetry": "Eg", "kinetic_energy_and_motion": "Ga 67%, Te 33%; stretches Ga–Te"}, {"frequency_cm-1": 227, "symmetry": "B2g", "kinetic_energy_and_motion": "Ga 76%, Te 24%; stretches Ga–Te"}], "optical_modes_by_where_symmetry_allows_them": {"Raman": "A1g + B1g + 2B2g + 3Eg", "infrared": "2A2u + 3Eu", "neither Raman nor infrared": "2A2g + B1u"}}, "structure": {"cell": {"a": 8.41, "c": 6.743}, "sites": [["In", "4a", 0, 0, 0.25], ["Ga", "4b", 0, 0.5, 0.25], ["Te", "8h", 0.1717, 0.6717, 0]], "relaxed_in": "r²SCAN+rVV10", "starting_structure": "a calculated one from the Materials Project"}, "ground_state": {"method": "r²SCAN+rVV10", "program": "dft", "energy_above_hull_meV_per_atom": 79, "magnetic_order": "none"}, "notes_on_the_results": {"notes": ["In r²SCAN+rVV10 the crystal has no gap, so any laser would be in resonance.", "An imaginary frequency means that in r²SCAN+rVV10 the crystal would distort along that vibration. Moving the atoms along the vibration at 49i cm⁻¹ would lower the space group to I4/m.", "An imaginary mode, A2g at 49i cm⁻¹, isn't Raman-active, and so isn't among the lines.", "Its harmonic spectrum, by frozen waves, has a mode of 43i cm⁻¹ at Γ, so the crystal may distort at 0 K, and all of this is for the undistorted structure.", "The remaining notes are on the crystal's structure and ground state.", "The ground state's bands, in r²SCAN+rVV10, touch or overlap only slightly, and that functional can close a real gap."]}, "run_times": {"this_property": ["r²SCAN+rVV10 finite-difference Γ-point phonons with their ground state (8 atoms, 360 k-points): 2.8 min on 16 vCPUs (AMD EPYC)."]}}